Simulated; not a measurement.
{"material": "amorphous SiO₂/largely crystalline HfO₂ with an oxide layer of 75% Na and 25% Sn", "family": "dipole layers between amorphous silica and largely crystalline hafnia", "design": {"dopant": "Sn", "codopant": "Na", "share": 75}, "added_cations_1e14_per_cm2": {"Na": 5.44, "Sn": 1.81}, "method": "Learned potentials made this structure. NEP89 quenched the two films, and PET-MAD relaxed them, and then, with every mass set to 25 u, melted the middle of the stack at 5000 K, held it at 3200 K for 4.5 ps, cooled it to 1400 K in 9 ps and then to 100 K, and relaxed it. r²SCAN at 500 eV (PAW, Γ point, dipole correction) then relaxed it for up to 12 steps, towards 0.12 eV/Å. Atoms tagged 0 stayed where the potentials put them, and those tagged 2 moved as one body. The undoped stacks' and crystalline oxides' values were calculated beforehand in the DFT code, with the same PAW files. A threshold shift is the vacuum step of a blank, which is the same stack with a layer of HfO₂, less this stack's.", "check_against_measurements": "This method missed its check: for six elements, differences between mean shifts were 0.32 V off, where 0.25 was allowed and predicting no change gives 0.44. That supports a large change's direction, and not its size. The other quantities are unchecked. No measured shift was compared for Na. No measured shift was compared for Sn.", "limits": "There is no silicon channel, gate metal or fixed charge, and the layer was put at the interface by hand. The potentials have no explicit long-range electrostatics. PET-MAD's energies favour large dipoles more than r²SCAN's do, so it probably exaggerates differences between layers. The slab's free faces can set its gap. The melt's height is fixed by an assumed volume for each oxide, which the added thickness mostly repeats.", "note": "This is one small glass. Its step scatters from glass to glass by 0.6 to 1.2 V, depending on the layer, so only the mean of many is a prediction. A state's shares are as the DFT code divides it among the atoms, and another division would give other shares.", "zero_of_the_shifts": "The blank only adds HfO₂ to HfO₂, which should shift nothing, yet its vacuum step lies 0.26 ± 0.05 V from that of the stack with no layer, for an unknown cause. So the zero of these shifts is unsure by about that much, and those from the blank were mostly more negative than the measured ones.", "threshold_shift_of_all_cells_V": {"mean": -1.238, "standard_error": 0.077, "cells": 121, "mean_from_the_stack_with_no_layer": -0.966}, "r2SCAN": {"vacuum_step_hafnia_less_silica_eV": 0.923, "slab_gap_eV": 2.997, "highest_filled_state_shares": {"O": 0.94, "Si": 0.0, "Hf": 0.05, "Sn": 0.0, "Na": 0.0}, "lowest_empty_state_shares": {"O": 0.6, "Si": 0.09, "Hf": 0.04, "Sn": 0.21, "Na": 0.06}, "threshold_shift_V": -1.377, "largest_force_left_eV_per_angstrom": 0.118, "dopants": {"Na": {"effective_coordination_number": 4.34, "oxygen_bond_angstrom": 2.41, "share_of_its_oxygens_on_Si": 0.67, "share_of_its_oxygens_on_Hf": 0.59}, "Sn": {"effective_coordination_number": 4.42, "oxygen_bond_angstrom": 1.984, "share_of_its_oxygens_on_Si": 0.67, "share_of_its_oxygens_on_Hf": 0.44}}, "Si_O_Si_bridges": 40, "oxygens_on_one_Si": 17, "O_O_bonds": 0}, "structure_from_the_learned_potentials": {"cell_angstrom": [10.5, 10.5, 29.0], "elements": "O O Si Si Si O O O Si O O Si O O Si O Si O Si Si O O O O O Si O Si O O O O Si O Si Si O O Si O O O O Si O O O O O O Si O O Si O O O O O O Si O Si O Si Si O O O Si Si O O O O O O O Hf O O Hf O Hf O Hf Hf O Hf O Hf Hf O O Hf O O O Hf O O O O O O Hf O O Hf O O Hf O O Hf O Hf O Hf O Hf Hf Hf O Hf O Hf O O O Hf O O O O O O O O O Hf O O Hf O O Sn O O Na Na Na Na Na O Na O O Sn", "tags": "111000111001100110111010000111100000001000100111101011110011111010111000221111211121221112211211222122211221112111112111122122111212121122111112111111111111111", "positions_angstrom": [[4.883, 5.362, 12.945], [9.705, 0.72, 10.808], [0.864, 6.61, 11.365], [5.177, 0.056, 7.196], [10.236, 8.836, 7.582], [8.065, 0.122, 8.895], [9.845, 10.228, 13.509], [1.376, 2.209, 10.581], [6.476, 5.24, 12.914], [1.141, 4.42, 7.975], [4.697, 5.555, 6.015], [10.493, 1.117, 14.442], [5.402, 9.935, 11.463], [2.021, 5.082, 5.611], [1.091, 3.98, 6.409], [9.717, 6.436, 11.59], [6.706, 4.31, 15.88], [6.965, 6.523, 7.159], [9.071, 9.924, 10.051], [4.417, 4.179, 9.456], [1.033, 6.297, 9.743], [5.476, 10.496, 8.759], [8.021, 6.712, 9.564], [4.266, 1.364, 6.797], [8.49, 2.088, 7.166], [3.159, 6.142, 6.141], [2.283, 10.496, 5.825], [5.281, 0.477, 10.262], [1.334, 7.984, 11.939], [3.457, 3.028, 8.831], [4.92, 3.686, 10.848], [9.384, 10.019, 6.786], [2.674, 8.983, 6.339], [4.204, 9.258, 6.916], [2.622, 1.268, 6.809], [8.585, 3.684, 6.822], [8.774, 4.814, 8.003], [2.877, 6.382, 7.728], [2.65, 1.847, 9.643], [6.706, 0.15, 6.59], [2.934, 7.616, 5.457], [1.292, 8.655, 7.171], [1.622, 0.062, 12.014], [8.154, 0.487, 7.317], [1.854, 2.555, 6.231], [8.394, 8.792, 11.027], [3.285, 5.246, 9.845], [7.015, 5.046, 14.434], [5.232, 1.766, 12.856], [9.471, 7.399, 7.389], [5.214, 0.05, 12.998], [7.084, 4.106, 6.232], [7.189, 6.47, 12.083], [0.605, 1.153, 11.658], [3.855, 10.2, 13.743], [7.586, 5.208, 16.878], [10.009, 3.853, 5.976], [5.543, 4.683, 8.379], [8.627, 7.613, 14.609], [1.563, 5.4, 12.235], [8.33, 7.129, 11.11], [7.002, 3.788, 12.227], [10.0, 7.105, 15.361], [2.164, 1.002, 8.369], [5.888, 2.707, 11.727], [2.068, 5.464, 8.792], [9.776, 7.114, 16.999], [3.801, 1.102, 10.46], [6.432, 1.662, 10.571], [8.352, 6.4, 8.021], [6.032, 5.204, 6.905], [10.206, 9.215, 9.162], [9.51, 3.517, 21.898], [2.004, 10.377, 21.279], [9.926, 1.96, 19.919], [7.214, 2.797, 16.203], [9.134, 0.817, 15.486], [5.827, 9.456, 18.753], [3.446, 8.778, 21.728], [2.278, 10.098, 18.285], [4.812, 6.73, 17.776], [7.882, 9.372, 18.129], [10.088, 8.861, 23.543], [6.108, 3.981, 20.699], [2.034, 1.782, 23.204], [3.215, 1.741, 21.541], [5.908, 2.14, 17.714], [5.148, 5.86, 20.69], [1.04, 4.316, 16.137], [4.264, 3.559, 21.694], [8.821, 1.598, 21.694], [0.6, 0.007, 19.481], [2.189, 1.923, 19.849], [6.945, 4.933, 22.439], [6.109, 0.051, 20.576], [6.546, 10.127, 13.773], [9.9, 7.211, 21.657], [7.347, 7.924, 23.469], [6.072, 6.797, 22.518], [3.237, 7.66, 14.012], [10.015, 10.352, 21.403], [1.639, 3.733, 21.405], [2.115, 8.829, 23.358], [6.907, 2.121, 20.89], [0.682, 8.101, 14.903], [0.761, 7.104, 23.118], [1.858, 6.993, 21.419], [4.696, 1.305, 19.352], [5.626, 7.52, 19.416], [2.792, 5.103, 19.642], [2.027, 5.208, 23.427], [1.861, 9.182, 13.54], [2.522, 4.35, 14.776], [9.688, 10.293, 17.914], [9.381, 1.804, 17.253], [7.494, 7.346, 18.436], [8.854, 5.421, 21.659], [7.9, 4.706, 19.871], [0.851, 3.453, 19.358], [1.399, 0.364, 14.845], [1.644, 6.929, 19.283], [3.158, 5.354, 21.719], [0.646, 3.566, 23.099], [5.365, 3.81, 18.768], [8.517, 8.72, 22.064], [10.03, 1.6, 23.386], [3.86, 5.016, 17.783], [0.016, 5.478, 19.649], [0.789, 1.637, 17.924], [7.514, 0.014, 22.062], [2.972, 1.354, 18.039], [10.051, 5.391, 23.439], [1.985, 5.978, 17.362], [5.531, 8.569, 21.281], [7.528, 7.043, 21.084], [3.451, 7.966, 19.833], [4.076, 6.944, 22.779], [4.442, 0.201, 21.966], [7.178, 9.294, 16.228], [7.55, 1.111, 18.157], [8.821, 5.766, 18.295], [7.935, 9.467, 20.094], [4.446, 1.346, 16.641], [0.822, 10.45, 22.992], [5.113, 4.338, 16.21], [10.382, 5.548, 15.028], [8.271, 9.612, 14.583], [0.502, 8.498, 19.316], [0.114, 2.044, 12.961], [10.124, 4.334, 13.148], [3.244, 1.91, 14.522], [8.481, 2.48, 9.864], [0.914, 9.197, 16.781], [4.896, 9.672, 15.904], [2.407, 3.421, 17.569], [6.654, 7.103, 16.109], [9.996, 3.902, 17.695], [0.157, 2.607, 15.428], [3.031, 5.809, 13.558]]}, "structure_after_r2SCAN": {"cell_angstrom": [10.5, 10.5, 29.0], "elements": "O O Si Si Si O O O Si O O Si O O Si O Si O Si Si O O O O O Si O Si O O O O Si O Si Si O O Si O O O O Si O O O O O O Si O O Si O O O O O O Si O Si O Si Si O O O Si Si O O O O O O O Hf O O Hf O Hf O Hf Hf O Hf O Hf Hf O O Hf O O O Hf O O O O O O Hf O O Hf O O Hf O O Hf O Hf O Hf O Hf Hf Hf O Hf O Hf O O O Hf O O O O O O O O O Hf O O Hf O O Sn O O Na Na Na Na Na O Na O O Sn", "tags": "111000111001100110111010000111100000001000100111101011110011111010111000221111211121221112211211222122211221112111112111122122111212121122111112111111111111111", "positions_angstrom": [[5.154, 5.374, 12.97], [9.775, 0.805, 10.764], [0.986, 6.772, 11.317], [5.177, 0.056, 7.196], [10.236, 8.836, 7.582], [8.065, 0.122, 8.895], [10.233, 10.508, 13.367], [1.38, 2.314, 10.482], [6.734, 5.316, 12.821], [1.141, 4.42, 7.975], [4.697, 5.555, 6.015], [10.87, 1.456, 14.35], [5.532, 10.074, 11.446], [2.021, 5.082, 5.611], [1.091, 3.98, 6.409], [9.851, 6.584, 11.572], [7.288, 4.613, 15.795], [6.965, 6.523, 7.159], [9.113, 10.006, 10.037], [4.413, 4.196, 9.44], [1.074, 6.376, 9.707], [5.476, 10.496, 8.759], [8.099, 6.766, 9.562], [4.266, 1.364, 6.797], [8.49, 2.088, 7.166], [3.159, 6.142, 6.141], [2.283, 10.496, 5.825], [5.346, 0.583, 10.227], [1.467, 8.182, 11.837], [3.479, 3.053, 8.779], [4.94, 3.752, 10.869], [9.384, 10.019, 6.786], [2.674, 8.983, 6.339], [4.204, 9.258, 6.916], [2.622, 1.268, 6.809], [8.585, 3.684, 6.822], [8.774, 4.814, 8.003], [2.877, 6.382, 7.728], [2.671, 1.885, 9.615], [6.706, 0.15, 6.59], [2.934, 7.616, 5.457], [1.292, 8.655, 7.171], [1.85, 0.241, 11.855], [8.154, 0.487, 7.317], [1.854, 2.555, 6.231], [8.462, 8.893, 11.037], [3.28, 5.247, 9.841], [7.478, 5.088, 14.24], [5.482, 1.913, 12.818], [9.471, 7.399, 7.389], [5.537, 0.199, 12.982], [7.084, 4.106, 6.232], [7.322, 6.616, 12.048], [0.667, 1.257, 11.617], [4.224, 10.343, 13.807], [8.103, 5.683, 16.65], [10.009, 3.853, 5.976], [5.543, 4.683, 8.379], [9.056, 7.944, 14.526], [1.735, 5.58, 12.168], [8.458, 7.246, 11.08], [7.193, 3.916, 11.984], [10.433, 7.466, 15.286], [2.164, 1.002, 8.369], [6.022, 2.84, 11.618], [2.068, 5.464, 8.792], [10.246, 7.55, 16.915], [3.874, 1.205, 10.429], [6.493, 1.797, 10.434], [8.352, 6.4, 8.021], [6.032, 5.204, 6.905], [10.206, 9.215, 9.162], [9.982, 3.97, 21.768], [2.476, 10.83, 21.149], [10.341, 2.398, 19.786], [7.904, 3.175, 16.223], [9.549, 1.109, 15.37], [6.258, 9.878, 18.614], [3.918, 9.23, 21.598], [2.718, 10.546, 18.102], [5.276, 7.127, 17.605], [8.311, 9.805, 18.008], [10.56, 9.314, 23.413], [6.578, 4.423, 20.617], [2.506, 2.235, 23.074], [3.687, 2.194, 21.411], [6.324, 2.601, 17.612], [5.627, 6.319, 20.576], [1.479, 4.683, 16.084], [4.736, 4.012, 21.564], [9.293, 2.051, 21.564], [1.055, 0.445, 19.354], [2.605, 2.354, 19.738], [7.417, 5.386, 22.309], [6.582, 0.502, 20.453], [6.995, 10.374, 13.523], [10.373, 7.664, 21.527], [7.819, 8.377, 23.339], [6.544, 7.25, 22.388], [3.553, 7.853, 13.64], [10.487, 10.805, 21.273], [2.111, 4.186, 21.275], [2.587, 9.282, 23.228], [7.382, 2.573, 20.761], [1.114, 8.475, 14.829], [1.233, 7.556, 22.988], [2.33, 7.446, 21.289], [5.138, 1.761, 19.241], [6.057, 7.951, 19.293], [3.314, 5.596, 19.507], [2.499, 5.661, 23.297], [2.192, 9.423, 13.384], [2.919, 4.598, 14.686], [10.117, 10.739, 17.812], [9.771, 2.211, 17.115], [7.926, 7.764, 18.296], [9.326, 5.874, 21.529], [8.361, 5.158, 19.734], [1.224, 3.844, 19.281], [1.794, 0.711, 14.658], [2.089, 7.355, 19.152], [3.63, 5.806, 21.589], [1.118, 4.018, 22.969], [5.785, 4.245, 18.726], [8.989, 9.173, 21.934], [10.502, 2.053, 23.256], [4.319, 5.416, 17.705], [0.479, 5.919, 19.525], [1.219, 2.101, 17.813], [7.986, 0.467, 21.932], [3.408, 1.807, 17.934], [10.523, 5.844, 23.309], [2.425, 6.359, 17.221], [6.003, 9.022, 21.151], [8.003, 7.496, 20.954], [3.918, 8.417, 19.692], [4.548, 7.397, 22.649], [4.914, 0.654, 21.836], [7.567, 9.689, 16.1], [7.933, 1.499, 18.064], [9.258, 6.198, 18.176], [8.383, 9.895, 19.958], [4.898, 1.744, 16.548], [1.294, 10.903, 22.862], [5.722, 4.494, 16.221], [10.849, 5.927, 14.952], [8.662, 9.929, 14.461], [0.98, 8.946, 19.179], [0.306, 2.298, 12.844], [10.378, 4.52, 13.266], [3.668, 2.189, 14.476], [8.671, 2.763, 10.082], [1.306, 9.623, 16.672], [5.202, 9.955, 16.28], [2.893, 3.836, 17.441], [7.055, 7.512, 16.0], [10.429, 4.327, 17.581], [0.524, 2.959, 15.305], [3.291, 5.986, 13.369]]}, "run_times": ["melt and quench of 2 cells with the learned potential PET-MAD, 64 runs (159 atoms): 3,221 to 5,228 s each on 4 vCPUs (AMD EPYC, Intel Xeon).", "r²SCAN relaxation, 124 runs (159 atoms): 97 to 925 s each on 16 vCPUs (AMD EPYC, Intel Xeon).", "HSE06 single point, 4 runs (159 atoms): 355 to 766 s each on 16 vCPUs (AMD EPYC, Intel Xeon)."]}